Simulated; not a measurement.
{"formula": "Al2O3", "space_group": "P1", "property": "refractive index and optical absorption", "method": {"name": "r²SCAN by independent particles, moved to HSE06's gap, without excitons, local fields, phonons or spin–orbit coupling", "program": "dft", "known_error": "In our tests on 54 crystals with direct gaps over 1.2 eV, it missed the refractive index measured below the gap by 3% on average, while Abbe numbers were about a quarter too high, and absorption near the edge was often only half the measured."}, "notes": ["The onsets share the error of HSE06's gap. In our tests on 19 crystals other than halides to which it gave over 6 eV, HSE06 missed the measured gap, mostly an edge of absorption, by 0.65 eV on average, and was usually too narrow.", "The remaining notes are on the crystal's structure and ground state.", "The gap in r²SCAN is typically 20 to 30% too narrow, by our tests."], "values": {"refractive_index_at_long_wavelengths": 1.66, "electronic_permittivity": 2.75, "refractive_index_at_589_nm": 1.67, "birefringence_at_long_wavelengths": 0.009, "birefringence_at_589_nm": 0.009, "abbe_number": 80, "onset_of_direct_absorption_at_1_per_μm_eV": 6.57, "onset_above_band_gap_eV": 0.45, "onset_of_direct_absorption_at_10_per_μm_eV": 7.8, "direct_absorption_at_589_nm_per_μm": 0, "efficiency_of_an_ideal_solar_cell_0.5_μm_thick_by_direct_absorption_percent": 0.0}, "measured": ["Measured on Al2O3 (phase not stated): electronic permittivity 3.13 (square of refractive index).", "Measured on Al2O3 (phase not stated): electronic permittivity 3.05.", "Measured on Al2O3 (phase not stated): refractive index 1.76 (at 500 nm, bulk).", "Measured on Al2O3 (corundum, R-3c): refractive index 1.768 (at 589.3 nm, birefringent).", "Measured on Al2O3 (phase not stated): refractive index 1.76 (at 760 nm).", "Measured on Al2O3 (corundum, R-3c): size of the birefringence 0.008 (ruby and sapphire varieties).", "Measured on Al2O3 (corundum, R-3c): size of the birefringence 0.008 (single crystal, visible)."], "structure": {"cell": {"a": 5.552, "b": 5.562, "c": 9.253, "alpha": 79.32, "beta": 81.29, "gamma": 60.16}, "sites": [["Al", "1a", 0, 0, 0], ["Al", "1a", 0.0058, 0.4801, 0.0036], ["Al", "1a", 0.0793, 0.656, 0.3015], ["Al", "1a", 0.1894, 0.734, 0.7361], ["Al", "1a", 0.407, 0.4298, 0.5091], ["Al", "1a", 0.4239, 0.9477, 0.4887], ["Al", "1a", 0.4941, 0.9245, 0.1925], ["Al", "1a", 0.5109, 0.484, 0.002], ["Al", "1a", 0.5284, 0.0382, 0.8089], ["Al", "1a", 0.8991, 0.3894, 0.674], ["O", "1a", 0.0835, 0.5735, 0.6221], ["O", "1a", 0.0968, 0.0592, 0.6159], ["O", "1a", 0.1509, 0.6396, 0.105], ["O", "1a", 0.164, 0.1268, 0.1029], ["O", "1a", 0.2887, 0.3035, 0.3799], ["O", "1a", 0.3, 0.7633, 0.3655], ["O", "1a", 0.3417, 0.3843, 0.8694], ["O", "1a", 0.3454, 0.8394, 0.8692], ["O", "1a", 0.5528, 0.5826, 0.6097], ["O", "1a", 0.559, 0.0842, 0.6132], ["O", "1a", 0.656, 0.1316, 0.0942], ["O", "1a", 0.6646, 0.6218, 0.0988], ["O", "1a", 0.7238, 0.8115, 0.3481], ["O", "1a", 0.8588, 0.3507, 0.875], ["O", "1a", 0.8783, 0.8451, 0.868]], "relaxed_in": "r²SCAN", "starting_structure": "a calculated one from the Alexandria database"}, "ground_state": {"method": "r²SCAN", "program": "dft", "energy_above_hull_meV_per_atom": 97, "magnetic_order": "none"}, "notes_on_the_results": {"notes": ["Every transition is moved up by 1.12 eV, which makes the least direct gap 6.13 eV, as in HSE06. That is also its band gap.", "The transition across r²SCAN's least direct gap, at Γ, is weak: its Kane energy 2|p|²/m is 0.14 eV, as a mean over polarisations. The first transition at that point whose mean Kane energy is 1 eV or more lies 0.79 eV higher.", "Direct absorption that is under 1 per μm, but can still matter in a thick piece, begins at the least direct gap of 6.13 eV.", "Some polarisation reaches 1 per μm at 6.38 eV, and at 6.89 eV all of them do, a spread of 0.52 eV. The first polarisation lies at 37° from a and the last at 38° from c, 86° apart.", "The remaining notes are on the crystal's structure and ground state.", "The crystal lies 97 meV per atom above another structure of this formula, a measured one (COD 2300448) in space group R-3c."]}, "run_times": {"this_property": ["HSE06 single point with band energies (25 atoms, 24 k-points, bands at 5 k-points): 19 s on 16 vCPUs (Intel Xeon).", "r²SCAN single point with independent-particle optics (25 atoms, 75 k-points, 120 bands, k·p interpolation between the k-points): 33 s on 16 vCPUs (Intel Xeon).", "r²SCAN single point with independent-particle optics (25 atoms, 75 k-points, 1 k-point for the optics, 41 empty bands): 12 s on 16 vCPUs (Intel Xeon).", "Together these used 17 vCPU-minutes."]}}